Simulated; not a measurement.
{"formula": "Rb2Ni3S4", "space_group": "P6_3/mmc", "property": "spin–orbit splittings at the band edges", "method": {"name": "r²SCAN with spin–orbit coupling", "program": "dft", "known_error": "In our tests on 11 semiconductors with no atom heavier than tellurium, r²SCAN's split-off energies were typically 5% under the measured ones (in Carrier and Wei, arXiv:cond-mat/0403409), while its gaps are usually too narrow, and its spin splittings have had only one test against measurement (Sakano et al., arXiv:1205.3005)."}, "notes": ["The bands, and so the gap, were made self-consistent with spin–orbit coupling, with no atom moved.", "The crystal has an inversion, which with time reversal keeps every level twofold, so no band's spins are split.", "Coordinates of k are in the reciprocal axes of the conventional cell."], "values": {"r²SCAN_gap_without_the_coupling_eV": 1.04, "r²SCAN_gap_with_the_coupling_eV": 1.04, "valence_top_at": "K", "conduction_bottom_at": "near k = (0.21, 0.19, 0)", "valence_spin_splitting_meV": 0, "valence_spin_splitting_coefficient_α_eV_Å": 0, "conduction_spin_splitting_meV": 0, "conduction_spin_splitting_coefficient_α_eV_Å": 0}, "structure": {"cell": {"a": 5.794, "c": 14.404}, "sites": [["Rb", "4f", "1/3", "2/3", 0.0943], ["Ni", "6h", 0.8336, 0.6672, 0.25], ["S", "4e", 0, 0, 0.151], ["S", "4f", "1/3", "2/3", 0.65]], "relaxed_in": "r²SCAN", "starting_structure": "a guess, made by putting other elements into another crystal's structure, and relaxing or resizing it with learned potentials"}, "ground_state": {"method": "r²SCAN", "program": "dft", "energy_above_hull_meV_per_atom": 0, "magnetic_order": "none"}, "notes_on_the_results": {"notes": ["Without the coupling, neither edge is a threefold level that lies clear of the other bands, so no split-off energy is given.", "The remaining notes are on the crystal's structure and ground state.", "At its size, the gap in r²SCAN is typically 20 to 40% too narrow, by our tests, and can be under half the real one."]}, "run_times": {"this_property": ["r²SCAN+SOC single point with band energies (18 atoms, 32 k-points, with a search for the band edges over many further k-points): 15 s on 16 vCPUs (AMD EPYC)."]}}